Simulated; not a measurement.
{"formula": "TlRh(CO3)2", "space_group": "R-3", "property": "Bader charges", "method": {"name": "r²SCAN, with Bader's analysis of the density", "program": "our DFT code", "known_error": "In our tests on over 100 crystals, our DFT code's and VASP's mean charges of an element differed by 0.01 e in the median, and by about 0.3 e at most, in perchlorates, where our DFT code's match a calculation with all the electrons."}, "notes": ["A Bader charge is not an oxidation state: in a salt it's usually smaller, and in an alloy it also counts how the atoms share the space.", "Our own script averages the atoms' charges, and gives any maximum of the density on a bond between two like atoms of a non-metal or metalloid to those atoms.", "The values leave out spin–orbit coupling.", "The remaining notes are on the crystal's structure and ground state.", "In our tests on compounds of Rh, Ir, Pd, Pt or Au with oxygen or a halogen, the gap in r²SCAN was typically 30 to 50% narrower than HSE06's, which may itself be too wide."], "values": {"mean_charges_e": {"Tl": 0.86, "Rh": 1.51, "C": 2.35, "O": -1.18}, "mean_basin_volumes_Å3": {"Tl": 31.4, "Rh": 12.0, "C": 3.2, "O": 13.1}}, "structure": {"cell": {"a": 4.753, "c": 19.753}, "sites": [["Tl", "3a", 0, 0, 0], ["Rh", "3b", 0, 0, 0.5], ["C", "6c", 0, 0, 0.2227], ["O", "18f", 0.0232, 0.2812, 0.225]], "relaxed_in": "r²SCAN", "starting_structure": "a calculated one from the Alexandria database"}, "ground_state": {"method": "r²SCAN", "program": "our DFT code", "energy_above_hull_meV_per_atom": 0, "magnetic_order": "none"}, "run_times": {"this_property": ["Our DFT code, r²SCAN single point with Bader charges (10 atoms, 320 k-points): 17 s on 4 vCPUs (Intel Xeon)."]}}